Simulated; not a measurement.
{"series": "Core levels of the products of the adsorption of MoOCl4 on the metals, nitrides and oxides that meet in selective deposition", "what_changes": "the surface", "about": "These values are gathered from the members' own records, and the series may have further members that aren't given here. A pair of members is compared in the methods that have both. The methods disagree on it if two put it in opposite orders, each by more than any stated margin, and it's otherwise too close to tell if one is within that margin. Signs are counted likewise. A percentage is null where the mean size is within the margin. Agreement between methods doesn't show that they're right.", "quantities": [{"quantity": "Mo 3d5/2 binding energy from the Fermi level, in eV", "methods_and_checks": ["Plane-wave PAW DFT in VASP 6.6.1, as the difference of total energies with and without a core hole, corrected on a surface for the hole's periodic images. Each functional takes the same structure, which r²SCAN+rVV10 in our DFT code relaxed, mostly from a learned potential's proposal. Each element's binding energies are tied to one measured line, so the functionals' agreement on their size shows little, and it's their changes between members that test them. The runs have a frozen core, and on our test molecules r²SCAN's 2p shifts of Al, Si, P and S were on average 6 to 7% larger than all-electron PySCF's, by up to 0.6 eV, and some metals' were off by as large a share or more. A small shift whose initial- and final-state parts nearly cancel can be off by a larger one. A member with unlike atoms of an element gives the sort that its note names. Unless the quantity names an element, that atom can be of another element from one member to the next, as the one that binds comes first. Outside metals each face has its own zero, its vacuum level, so a change of binding energy between faces includes that of their potentials, and spectra wouldn't show it as it stands. Members can differ in their site and coverage, and their own records have the known errors."], "members": [{"member": "bare Cu(111)", "note": "3d5/2 of Mo in Cl3MoO, bonded to O and 3 Cl, and to 3 Cu of the surface; its sort is unchecked against measurements", "r²SCAN": 229.01, "RPBE": 228.92, "PBEsol": 228.93}, {"member": "bare Co(0001)", "note": "3d5/2 of Mo in Cl2MoO, bonded to O and 2 Cl, and to 2 Co of the surface; its own record has a doubt; its sort is unchecked against measurements", "r²SCAN": 228.84, "RPBE": 228.81, "PBEsol": 228.84}, {"member": "bare Ru(0001)", "note": "3d5/2 of Mo in ClMoO, bonded to O and Cl, and to 2 Ru of the surface; its sort is unchecked against measurements", "r²SCAN": 228.63, "RPBE": 228.52, "PBEsol": 228.51}, {"member": "Ru(0001), with a quarter layer of O in hcp hollows (2×2)", "note": "3d5/2 of Mo in Cl3MoO, bonded to O and 3 Cl, and to O and Ru of the surface; its sort is unchecked against measurements", "r²SCAN": 229.3, "RPBE": 229.21, "PBEsol": 229.2}, {"member": "bare Mo(110)", "note": "3d5/2 of Mo in ClMoO, bonded to O and Cl, and to 3 Mo of the surface; its sort is unchecked against measurements", "r²SCAN": 227.49, "RPBE": 227.49, "PBEsol": 227.51}, {"member": "Mo(110), with half a layer of O in threefold hollows (2×1)", "note": "3d5/2 of Mo in Cl3MoO, bonded to O and 3 Cl, and to 2 O of the surface; its sort is unchecked against measurements", "r²SCAN": 229.45, "RPBE": 229.34, "PBEsol": 229.34}, {"member": "bare W(110)", "note": "3d5/2 of Mo in Cl2Mo, bonded to 2 Cl, and to 4 W of the surface; its sort is unchecked against measurements", "r²SCAN": 227.5, "RPBE": 227.44, "PBEsol": 227.45}], "agreement": {"margin": 0.1, "all methods": {"on_each_member's_sign": {"agree": 7, "disagree": 0}, "on_each_pair's_order": {"agree": 19, "disagree": 0, "too_close_to_tell": 2}}, "RPBE against r²SCAN": {"on_each_member's_sign": {"agree": 7, "disagree": 0}, "on_each_pair's_order": {"agree": 20, "disagree": 0, "too_close_to_tell": 1}, "mean_difference": -0.07, "mean_absolute_difference_as_percent_of_the_mean_size": 0.0, "mean_absolute_difference_in_changes_between_members_as_percent_of_their_mean_size": 5.3}, "PBEsol against r²SCAN": {"on_each_member's_sign": {"agree": 7, "disagree": 0}, "on_each_pair's_order": {"agree": 19, "disagree": 0, "too_close_to_tell": 2}, "mean_difference": -0.0629, "mean_absolute_difference_as_percent_of_the_mean_size": 0.0, "mean_absolute_difference_in_changes_between_members_as_percent_of_their_mean_size": 7.0}}}, {"quantity": "shift from free MoOCl4's Mo bonded to O and 4 Cl, in eV", "methods_and_checks": ["Plane-wave PAW DFT in VASP 6.6.1, as the difference of total energies with and without a core hole, corrected on a surface for the hole's periodic images. Each functional takes the same structure, which r²SCAN+rVV10 in our DFT code relaxed, mostly from a learned potential's proposal. Each element's binding energies are tied to one measured line, so the functionals' agreement on their size shows little, and it's their changes between members that test them. The runs have a frozen core, and on our test molecules r²SCAN's 2p shifts of Al, Si, P and S were on average 6 to 7% larger than all-electron PySCF's, by up to 0.6 eV, and some metals' were off by as large a share or more. A small shift whose initial- and final-state parts nearly cancel can be off by a larger one. A member with unlike atoms of an element gives the sort that its note names. Unless the quantity names an element, that atom can be of another element from one member to the next, as the one that binds comes first. Outside metals each face has its own zero, its vacuum level, so a change of binding energy between faces includes that of their potentials, and spectra wouldn't show it as it stands. Members can differ in their site and coverage, and their own records have the known errors."], "members": [{"member": "bare Cu(111)", "note": "3d5/2 of Mo in Cl3MoO, bonded to O and 3 Cl, and to 3 Cu of the surface; counted from free MoOCl4's Mo bonded to O and 4 Cl; its sort is unchecked against measurements", "r²SCAN": -6.22, "RPBE": -6.02, "PBEsol": -5.68}, {"member": "bare Co(0001)", "note": "3d5/2 of Mo in Cl2MoO, bonded to O and 2 Cl, and to 2 Co of the surface; counted from free MoOCl4's Mo bonded to O and 4 Cl; its own record has a doubt; its sort is unchecked against measurements", "r²SCAN": -6.22, "RPBE": -5.97, "PBEsol": -5.59}, {"member": "bare Ru(0001)", "note": "3d5/2 of Mo in ClMoO, bonded to O and Cl, and to 2 Ru of the surface; counted from free MoOCl4's Mo bonded to O and 4 Cl; its sort is unchecked against measurements", "r²SCAN": -6.4, "RPBE": -6.17, "PBEsol": -5.85}, {"member": "Ru(0001), with a quarter layer of O in hcp hollows (2×2)", "note": "3d5/2 of Mo in Cl3MoO, bonded to O and 3 Cl, and to O and Ru of the surface; counted from free MoOCl4's Mo bonded to O and 4 Cl; its sort is unchecked against measurements", "r²SCAN": -5.56, "RPBE": -5.33, "PBEsol": -5.03}, {"member": "bare Mo(110)", "note": "3d5/2 of Mo in ClMoO, bonded to O and Cl, and to 3 Mo of the surface; counted from free MoOCl4's Mo bonded to O and 4 Cl; its sort is unchecked against measurements", "r²SCAN": -7.95, "RPBE": -7.62, "PBEsol": -7.28}, {"member": "Mo(110), with half a layer of O in threefold hollows (2×1)", "note": "3d5/2 of Mo in Cl3MoO, bonded to O and 3 Cl, and to 2 O of the surface; counted from free MoOCl4's Mo bonded to O and 4 Cl; its sort is unchecked against measurements", "r²SCAN": -5.54, "RPBE": -5.31, "PBEsol": -5.04}, {"member": "bare W(110)", "note": "3d5/2 of Mo in Cl2Mo, bonded to 2 Cl, and to 4 W of the surface; counted from free MoOCl4's Mo bonded to O and 4 Cl; its sort is unchecked against measurements", "r²SCAN": -7.66, "RPBE": -7.43, "PBEsol": -7.17}, {"member": "Si(100)-(2×1), with one H on each dimer atom", "note": "3d5/2 of Mo in Cl4HMo, bonded to H and 4 Cl; counted from free MoOCl4's Mo bonded to O and 4 Cl; its own record has a doubt; its sort is unchecked against measurements. Its energy was slow to settle, probably as electrons drifted into a level that the hole pulls down, so every functional's value may include some or all of that transfer. Its values, but for PBEsol's, are from a second start, which stops sooner, with less transfer of electrons, and where a transfer is real the first may be the better.", "r²SCAN": -4.69, "HSE06": -4.88, "PBEsol": -4.62}], "agreement": {"margin": 0.1, "all methods": {"on_each_member's_sign": {"agree": 8, "disagree": 0}, "on_each_pair's_order": {"agree": 26, "disagree": 0, "too_close_to_tell": 2}}, "PBEsol against r²SCAN": {"on_each_member's_sign": {"agree": 8, "disagree": 0}, "on_each_pair's_order": {"agree": 26, "disagree": 0, "too_close_to_tell": 2}, "mean_difference": 0.498, "mean_absolute_difference_as_percent_of_the_mean_size": 7.9, "mean_absolute_difference_in_changes_between_members_as_percent_of_their_mean_size": 14.1}, "RPBE against r²SCAN": {"on_each_member's_sign": {"agree": 7, "disagree": 0}, "on_each_pair's_order": {"agree": 19, "disagree": 0, "too_close_to_tell": 2}, "mean_difference": 0.243, "mean_absolute_difference_as_percent_of_the_mean_size": 3.7, "mean_absolute_difference_in_changes_between_members_as_percent_of_their_mean_size": 3.7}}}, {"quantity": "Cl 2p3/2 binding energy from the Fermi level, in eV", "methods_and_checks": ["Plane-wave PAW DFT in VASP 6.6.1, as the difference of total energies with and without a core hole, corrected on a surface for the hole's periodic images. Each functional takes the same structure, which r²SCAN+rVV10 in our DFT code relaxed, mostly from a learned potential's proposal. Each element's binding energies are tied to one measured line, so the functionals' agreement on their size shows little, and it's their changes between members that test them. The runs have a frozen core, and on our test molecules r²SCAN's 2p shifts of Al, Si, P and S were on average 6 to 7% larger than all-electron PySCF's, by up to 0.6 eV, and some metals' were off by as large a share or more. A small shift whose initial- and final-state parts nearly cancel can be off by a larger one. A member with unlike atoms of an element gives the sort that its note names. Unless the quantity names an element, that atom can be of another element from one member to the next, as the one that binds comes first. Outside metals each face has its own zero, its vacuum level, so a change of binding energy between faces includes that of their potentials, and spectra wouldn't show it as it stands. Members can differ in their site and coverage, and their own records have the known errors."], "members": [{"member": "bare Cu(111)", "note": "2p3/2 of Cl, bonded to 3 Cu of the surface; its sort is unchecked against measurements", "r²SCAN": 198.2, "RPBE": 198.28, "PBEsol": 198.3}, {"member": "bare Co(0001)", "note": "2p3/2 of Cl, bonded to 3 Co of the surface; its sort is unchecked against measurements", "r²SCAN": 198.59, "RPBE": 198.6, "PBEsol": 198.63}, {"member": "bare Ru(0001)", "note": "2p3/2 of Cl, bonded to 3 Ru of the surface; its sort is unchecked against measurements", "r²SCAN": 198.83, "RPBE": 198.91, "PBEsol": 198.98}, {"member": "Ru(0001), with a quarter layer of O in hcp hollows (2×2)", "note": "2p3/2 of Cl, bonded to 3 Ru of the surface; its sort is unchecked against measurements", "r²SCAN": 198.41, "RPBE": 198.51, "PBEsol": 198.59}, {"member": "bare Mo(110)", "note": "2p3/2 of Cl, bonded to 3 Mo of the surface; its sort is unchecked against measurements", "r²SCAN": 199.32, "RPBE": 199.35, "PBEsol": 199.39}, {"member": "Mo(110), with half a layer of O in threefold hollows (2×1)", "note": "2p3/2 of Cl, bonded to 3 Mo of the surface; its sort is unchecked against measurements", "r²SCAN": 198.88, "RPBE": 198.94, "PBEsol": 199.01}, {"member": "bare W(110)", "note": "2p3/2 of Cl, bonded to 3 W of the surface; its sort is unchecked against measurements", "r²SCAN": 199.44, "RPBE": 199.5, "PBEsol": 199.53}], "agreement": {"margin": 0.1, "all methods": {"on_each_member's_sign": {"agree": 7, "disagree": 0}, "on_each_pair's_order": {"agree": 19, "disagree": 0, "too_close_to_tell": 2}}, "RPBE against r²SCAN": {"on_each_member's_sign": {"agree": 7, "disagree": 0}, "on_each_pair's_order": {"agree": 19, "disagree": 0, "too_close_to_tell": 2}, "mean_difference": 0.06, "mean_absolute_difference_as_percent_of_the_mean_size": 0.0, "mean_absolute_difference_in_changes_between_members_as_percent_of_their_mean_size": 6.7}, "PBEsol against r²SCAN": {"on_each_member's_sign": {"agree": 7, "disagree": 0}, "on_each_pair's_order": {"agree": 19, "disagree": 0, "too_close_to_tell": 2}, "mean_difference": 0.109, "mean_absolute_difference_as_percent_of_the_mean_size": 0.1, "mean_absolute_difference_in_changes_between_members_as_percent_of_their_mean_size": 10.6}}}, {"quantity": "shift from free MoOCl4's Cl bonded to Mo, in eV", "methods_and_checks": ["Plane-wave PAW DFT in VASP 6.6.1, as the difference of total energies with and without a core hole, corrected on a surface for the hole's periodic images. Each functional takes the same structure, which r²SCAN+rVV10 in our DFT code relaxed, mostly from a learned potential's proposal. Each element's binding energies are tied to one measured line, so the functionals' agreement on their size shows little, and it's their changes between members that test them. The runs have a frozen core, and on our test molecules r²SCAN's 2p shifts of Al, Si, P and S were on average 6 to 7% larger than all-electron PySCF's, by up to 0.6 eV, and some metals' were off by as large a share or more. A small shift whose initial- and final-state parts nearly cancel can be off by a larger one. A member with unlike atoms of an element gives the sort that its note names. Unless the quantity names an element, that atom can be of another element from one member to the next, as the one that binds comes first. Outside metals each face has its own zero, its vacuum level, so a change of binding energy between faces includes that of their potentials, and spectra wouldn't show it as it stands. Members can differ in their site and coverage, and their own records have the known errors."], "members": [{"member": "bare Cu(111)", "note": "2p3/2 of Cl, bonded to 3 Cu of the surface; counted from free MoOCl4's Cl bonded to Mo; its sort is unchecked against measurements", "r²SCAN": -2.73, "RPBE": -2.79, "PBEsol": -2.59}, {"member": "bare Co(0001)", "note": "2p3/2 of Cl, bonded to 3 Co of the surface; counted from free MoOCl4's Cl bonded to Mo; its sort is unchecked against measurements", "r²SCAN": -2.19, "RPBE": -2.3, "PBEsol": -2.08}, {"member": "bare Ru(0001)", "note": "2p3/2 of Cl, bonded to 3 Ru of the surface; counted from free MoOCl4's Cl bonded to Mo; its sort is unchecked against measurements", "r²SCAN": -1.91, "RPBE": -1.9, "PBEsol": -1.66}, {"member": "Ru(0001), with a quarter layer of O in hcp hollows (2×2)", "note": "2p3/2 of Cl, bonded to 3 Ru of the surface; counted from free MoOCl4's Cl bonded to Mo; its sort is unchecked against measurements", "r²SCAN": -2.17, "RPBE": -2.15, "PBEsol": -1.92}, {"member": "bare Mo(110)", "note": "2p3/2 of Cl, bonded to 3 Mo of the surface; counted from free MoOCl4's Cl bonded to Mo; its sort is unchecked against measurements", "r²SCAN": -1.83, "RPBE": -1.89, "PBEsol": -1.68}, {"member": "Mo(110), with half a layer of O in threefold hollows (2×1)", "note": "2p3/2 of Cl, bonded to 3 Mo of the surface; counted from free MoOCl4's Cl bonded to Mo; its sort is unchecked against measurements", "r²SCAN": -1.82, "RPBE": -1.84, "PBEsol": -1.65}, {"member": "bare W(110)", "note": "2p3/2 of Cl, bonded to 3 W of the surface; counted from free MoOCl4's Cl bonded to Mo; its sort is unchecked against measurements", "r²SCAN": -1.43, "RPBE": -1.5, "PBEsol": -1.36}, {"member": "Si(100)-(2×1), with one H on each dimer atom", "note": "2p3/2 of Cl in Cl4HMo, bonded to Mo; the mean of 1 at -2.52 and 3 at -2.02 in r²SCAN; counted from free MoOCl4's Cl bonded to Mo; its own record has a doubt; its sort is unchecked against measurements. At least one line's energy was slow to settle, probably as electrons drifted into a level that the hole pulls down, so every functional's value may include some or all of that transfer.", "r²SCAN": -2.15, "HSE06": -2.18, "PBEsol": -2.19}], "agreement": {"margin": 0.1, "all methods": {"on_each_member's_sign": {"agree": 8, "disagree": 0}, "on_each_pair's_order": {"agree": 22, "disagree": 0, "too_close_to_tell": 6}}, "PBEsol against r²SCAN": {"on_each_member's_sign": {"agree": 8, "disagree": 0}, "on_each_pair's_order": {"agree": 22, "disagree": 0, "too_close_to_tell": 6}, "mean_difference": 0.138, "mean_absolute_difference_as_percent_of_the_mean_size": 7.3, "mean_absolute_difference_in_changes_between_members_as_percent_of_their_mean_size": 25.6}, "RPBE against r²SCAN": {"on_each_member's_sign": {"agree": 7, "disagree": 0}, "on_each_pair's_order": {"agree": 17, "disagree": 0, "too_close_to_tell": 4}, "mean_difference": -0.0414, "mean_absolute_difference_as_percent_of_the_mean_size": 2.5, "mean_absolute_difference_in_changes_between_members_as_percent_of_their_mean_size": 11.8}}}, {"quantity": "O 1s binding energy from the Fermi level, in eV", "methods_and_checks": ["Plane-wave PAW DFT in VASP 6.6.1, as the difference of total energies with and without a core hole, corrected on a surface for the hole's periodic images. Each functional takes the same structure, which r²SCAN+rVV10 in our DFT code relaxed, mostly from a learned potential's proposal. Each element's binding energies are tied to one measured line, so the functionals' agreement on their size shows little, and it's their changes between members that test them. The runs have a frozen core, and on our test molecules r²SCAN's 2p shifts of Al, Si, P and S were on average 6 to 7% larger than all-electron PySCF's, by up to 0.6 eV, and some metals' were off by as large a share or more. A small shift whose initial- and final-state parts nearly cancel can be off by a larger one. A member with unlike atoms of an element gives the sort that its note names. Unless the quantity names an element, that atom can be of another element from one member to the next, as the one that binds comes first. Outside metals each face has its own zero, its vacuum level, so a change of binding energy between faces includes that of their potentials, and spectra wouldn't show it as it stands. Members can differ in their site and coverage, and their own records have the known errors."], "members": [{"member": "bare Cu(111)", "note": "1s of O in Cl3MoO, bonded to Mo, and to Cu of the surface; its sort is unchecked against measurements", "r²SCAN": 530.61, "RPBE": 530.65, "PBEsol": 530.82}, {"member": "bare Co(0001)", "note": "1s of O in Cl2MoO, bonded to Mo, and to 2 Co of the surface; its sort is unchecked against measurements", "r²SCAN": 530.59, "RPBE": 530.69, "PBEsol": 530.91}, {"member": "bare Ru(0001)", "note": "1s of O in ClMoO, bonded to Mo, and to Ru of the surface; its sort is unchecked against measurements", "r²SCAN": 529.77, "RPBE": 529.84, "PBEsol": 530.03}, {"member": "Ru(0001), with a quarter layer of O in hcp hollows (2×2)", "note": "1s of O in Cl3MoO, bonded to Mo; its sort is unchecked against measurements", "r²SCAN": 530.11, "RPBE": 530.13, "PBEsol": 530.28}, {"member": "bare Mo(110)", "note": "1s of O in ClMoO, bonded to Mo, and to 3 Mo of the surface; its sort is unchecked against measurements", "r²SCAN": 530.78, "RPBE": 530.86, "PBEsol": 531.09}, {"member": "Mo(110), with half a layer of O in threefold hollows (2×1)", "note": "1s of O in Cl3MoO, bonded to Mo; its sort is unchecked against measurements", "r²SCAN": 530.42, "RPBE": 530.5, "PBEsol": 530.65}, {"member": "bare W(110)", "note": "1s of O, bonded to 3 W of the surface; its sort is unchecked against measurements", "r²SCAN": 530.55, "RPBE": 530.61, "PBEsol": 530.8}], "agreement": {"margin": 0.1, "all methods": {"on_each_member's_sign": {"agree": 7, "disagree": 0}, "on_each_pair's_order": {"agree": 18, "disagree": 0, "too_close_to_tell": 3}}, "RPBE against r²SCAN": {"on_each_member's_sign": {"agree": 7, "disagree": 0}, "on_each_pair's_order": {"agree": 18, "disagree": 0, "too_close_to_tell": 3}, "mean_difference": 0.0643, "mean_absolute_difference_as_percent_of_the_mean_size": 0.0, "mean_absolute_difference_in_changes_between_members_as_percent_of_their_mean_size": 8.1}, "PBEsol against r²SCAN": {"on_each_member's_sign": {"agree": 7, "disagree": 0}, "on_each_pair's_order": {"agree": 18, "disagree": 0, "too_close_to_tell": 3}, "mean_difference": 0.25, "mean_absolute_difference_as_percent_of_the_mean_size": 0.0, "mean_absolute_difference_in_changes_between_members_as_percent_of_their_mean_size": 16.2}}}, {"quantity": "shift from free MoOCl4's O bonded to Mo, in eV", "methods_and_checks": ["Plane-wave PAW DFT in VASP 6.6.1, as the difference of total energies with and without a core hole, corrected on a surface for the hole's periodic images. Each functional takes the same structure, which r²SCAN+rVV10 in our DFT code relaxed, mostly from a learned potential's proposal. Each element's binding energies are tied to one measured line, so the functionals' agreement on their size shows little, and it's their changes between members that test them. The runs have a frozen core, and on our test molecules r²SCAN's 2p shifts of Al, Si, P and S were on average 6 to 7% larger than all-electron PySCF's, by up to 0.6 eV, and some metals' were off by as large a share or more. A small shift whose initial- and final-state parts nearly cancel can be off by a larger one. A member with unlike atoms of an element gives the sort that its note names. Unless the quantity names an element, that atom can be of another element from one member to the next, as the one that binds comes first. Outside metals each face has its own zero, its vacuum level, so a change of binding energy between faces includes that of their potentials, and spectra wouldn't show it as it stands. Members can differ in their site and coverage, and their own records have the known errors."], "members": [{"member": "bare Cu(111)", "note": "1s of O in Cl3MoO, bonded to Mo, and to Cu of the surface; counted from free MoOCl4's O bonded to Mo; its sort is unchecked against measurements", "r²SCAN": -3.66, "RPBE": -3.66, "PBEsol": -3.37}, {"member": "bare Co(0001)", "note": "1s of O in Cl2MoO, bonded to Mo, and to 2 Co of the surface; counted from free MoOCl4's O bonded to Mo; its sort is unchecked against measurements", "r²SCAN": -3.51, "RPBE": -3.45, "PBEsol": -3.11}, {"member": "bare Ru(0001)", "note": "1s of O in ClMoO, bonded to Mo, and to Ru of the surface; counted from free MoOCl4's O bonded to Mo; its sort is unchecked against measurements", "r²SCAN": -4.3, "RPBE": -4.22, "PBEsol": -3.91}, {"member": "Ru(0001), with a quarter layer of O in hcp hollows (2×2)", "note": "1s of O in Cl3MoO, bonded to Mo; counted from free MoOCl4's O bonded to Mo; its sort is unchecked against measurements", "r²SCAN": -3.8, "RPBE": -3.77, "PBEsol": -3.54}, {"member": "bare Mo(110)", "note": "1s of O in ClMoO, bonded to Mo, and to 3 Mo of the surface; counted from free MoOCl4's O bonded to Mo; its sort is unchecked against measurements", "r²SCAN": -3.71, "RPBE": -3.61, "PBEsol": -3.28}, {"member": "Mo(110), with half a layer of O in threefold hollows (2×1)", "note": "1s of O in Cl3MoO, bonded to Mo; counted from free MoOCl4's O bonded to Mo; its sort is unchecked against measurements", "r²SCAN": -3.61, "RPBE": -3.52, "PBEsol": -3.31}, {"member": "bare W(110)", "note": "1s of O, bonded to 3 W of the surface; counted from free MoOCl4's O bonded to Mo; its sort is unchecked against measurements", "r²SCAN": -3.65, "RPBE": -3.63, "PBEsol": -3.4}, {"member": "Si(100)-(2×1), with one H on each dimer atom", "note": "1s of O, bonded to 2 Si of the surface; counted from free MoOCl4's O bonded to Mo; its sort is unchecked against measurements", "r²SCAN": -3.06, "HSE06": -3.25, "PBEsol": -3.05}], "agreement": {"margin": 0.1, "all methods": {"on_each_member's_sign": {"agree": 8, "disagree": 0}, "on_each_pair's_order": {"agree": 19, "disagree": 0, "too_close_to_tell": 9}}, "PBEsol against r²SCAN": {"on_each_member's_sign": {"agree": 8, "disagree": 0}, "on_each_pair's_order": {"agree": 19, "disagree": 0, "too_close_to_tell": 9}, "mean_difference": 0.291, "mean_absolute_difference_as_percent_of_the_mean_size": 8.0, "mean_absolute_difference_in_changes_between_members_as_percent_of_their_mean_size": 39.2}, "RPBE against r²SCAN": {"on_each_member's_sign": {"agree": 7, "disagree": 0}, "on_each_pair's_order": {"agree": 13, "disagree": 0, "too_close_to_tell": 8}, "mean_difference": 0.0543, "mean_absolute_difference_as_percent_of_the_mean_size": 1.4, "mean_absolute_difference_in_changes_between_members_as_percent_of_their_mean_size": 17.4}}}, {"quantity": "shift from the substrate's own line, of a surface atom that the species has changed, in eV", "methods_and_checks": ["Plane-wave PAW DFT in VASP 6.6.1, as the difference of total energies with and without a core hole, corrected on a surface for the hole's periodic images. Each functional takes the same structure, which r²SCAN+rVV10 in our DFT code relaxed, mostly from a learned potential's proposal. Each element's binding energies are tied to one measured line, so the functionals' agreement on their size shows little, and it's their changes between members that test them. The runs have a frozen core, and on our test molecules r²SCAN's 2p shifts of Al, Si, P and S were on average 6 to 7% larger than all-electron PySCF's, by up to 0.6 eV, and some metals' were off by as large a share or more. A small shift whose initial- and final-state parts nearly cancel can be off by a larger one. A member with unlike atoms of an element gives the sort that its note names. Unless the quantity names an element, that atom can be of another element from one member to the next, as the one that binds comes first. Outside metals each face has its own zero, its vacuum level, so a change of binding energy between faces includes that of their potentials, and spectra wouldn't show it as it stands. Members can differ in their site and coverage, and their own records have the known errors."], "members": [{"member": "bare Cu(111)", "note": "2p3/2 of surface Cu bonded to 9 Cu, and to O of the species; its sort is unchecked against measurements", "r²SCAN": -0.15, "RPBE": -0.15, "PBEsol": -0.13}, {"member": "bare Co(0001)", "note": "2p3/2 of surface Co bonded to 9 Co, and to O of the species; its own record has a doubt; its sort is unchecked against measurements", "r²SCAN": -0.09, "RPBE": -0.16, "PBEsol": -0.16}, {"member": "bare Ru(0001)", "note": "3d5/2 of surface Ru bonded to 9 Ru, and to O of the species; its sort is unchecked against measurements", "r²SCAN": -0.06, "RPBE": -0.06, "PBEsol": -0.04}, {"member": "Ru(0001), with a quarter layer of O in hcp hollows (2×2)", "note": "3d5/2 of surface Ru bonded to 9 Ru, and to Cl of the species; its sort is unchecked against measurements", "r²SCAN": -0.32, "RPBE": -0.28, "PBEsol": -0.26}, {"member": "bare Mo(110)", "note": "3d5/2 of surface Mo bonded to 10 Mo, and to O of the species; its sort is unchecked against measurements", "r²SCAN": 0.02, "RPBE": -0.01, "PBEsol": -0.01}, {"member": "Mo(110), with half a layer of O in threefold hollows (2×1)", "note": "3d5/2 of surface Mo bonded to O and 10 Mo, and to Cl of the species; its sort is unchecked against measurements", "r²SCAN": 0.16, "RPBE": 0.11, "PBEsol": 0.12}, {"member": "bare W(110)", "note": "4f7/2 of surface W bonded to 10 W, and to O of the species; its sort is unchecked against measurements", "r²SCAN": 0.04, "RPBE": 0.02, "PBEsol": 0.02}, {"member": "Si(100)-(2×1), with one H on each dimer atom", "note": "2p3/2 of surface Si bonded to H and 2 Si, and to O of the species; the mean of 1 at 1.18 and 1 at 1.43 in r²SCAN; its sort is unchecked against measurements", "r²SCAN": 1.31, "HSE06": 1.3, "PBEsol": 1.13}], "agreement": {"margin": 0.1, "all methods": {"on_each_member's_sign": {"agree": 4, "disagree": 0, "too_close_to_tell": 4}, "on_each_pair's_order": {"agree": 20, "disagree": 0, "too_close_to_tell": 8}}, "PBEsol against r²SCAN": {"on_each_member's_sign": {"agree": 4, "disagree": 0, "too_close_to_tell": 4}, "on_each_pair's_order": {"agree": 20, "disagree": 0, "too_close_to_tell": 8}, "mean_difference": -0.03, "mean_absolute_difference_as_percent_of_the_mean_size": 20.5, "mean_absolute_difference_in_changes_between_members_as_percent_of_their_mean_size": 17.3}, "RPBE against r²SCAN": {"on_each_member's_sign": {"agree": 3, "disagree": 0, "too_close_to_tell": 4}, "on_each_pair's_order": {"agree": 14, "disagree": 0, "too_close_to_tell": 7}, "mean_difference": -0.0186, "mean_absolute_difference_as_percent_of_the_mean_size": 25.0, "mean_absolute_difference_in_changes_between_members_as_percent_of_their_mean_size": 23.8}}}]}